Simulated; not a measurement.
{"film": "MoSi2", "face": "tetragonal MoSi₂(112)", "precursor": "Mo(C6H6)2", "co_reactants": ["SiH3Cl"], "abbreviations": {"C6H6": "benzene, C6H6"}, "about": "A calculated cycle of thermal atomic layer deposition (ALD), in growth on one face of the film itself, so it says nothing of nucleation on another material. Its values are calculated, and use a measurement only where they say so. The precursor and the process may never have been tried, and volatility wasn't calculated. * marks an adsorbed species, (g) a gas and (s) a solid. Formulas show which atoms are joined, and no multiple bonds.", "caveat": "In rev-vdW-DF2's tests of this slab with Cl, CO and an adatom, a finer k-mesh than the energies' moved an energy of adsorption by up to 0.02 eV (1.8%), a wider cell (where the site was the same) by 0.03 eV (2.3%), and more held layers by 0.09 eV (7.4%), where the percentages are of those energies' mean size. Its outer atoms shift off their symmetric places, in patterns that lie within 0.02 eV a cell of one another. The film is taken to be this form of the crystal, though it may grow in another, or be amorphous.", "series": ["Thermal ALD on tetragonal MoSi₂(112) with SiH3Cl, in which the metal's precursor changes", "Thermal ALD on tetragonal MoSi₂(112) from Mo(C6H6)2, in which the co-reactant changes", "Thermal ALD from Mo(C6H6)2 and SiH3Cl, in which the film or its face changes"], "conditions": "Mo(C6H6)2 at 10 Pa for 2 s, then SiH3Cl at 100 Pa for 10 s, each followed by 5 s in vacuum.", "method": {"slab": "The slab was cut from the crystal at rev-vdW-DF2's lattice (a = 3.215, c = 7.867 Å), and is 8.3 Å thick, with its lowest 57% of atoms held and Si outermost. In rev-vdW-DF2 it had the lowest surface energy of 19 endings of 9 low-index faces that aren't polar, each in its smallest cell, at chemical potentials midway between those of the film's equilibria with its two neighbouring solids.", "dft": "Plane-wave PAW DFT in our DFT code. Each adsorbed fragment and each step was calculated alone on a slab about 11 to 14 Å wide. Learned potentials proposed poses and paths, and rev-vdW-DF2 gave the structures and the adsorbates' harmonic vibrations. r²SCAN+rVV10, optB88-vdW and RPBE are single points on those. optB88-vdW is close kin to rev-vdW-DF2, so their agreement shows little. RPBE has no dispersion, and can leave a molecule unbound on those structures, which acts as a false barrier to its landing, so its kinetics means little for bulky precursors.", "network": "The steps were listed by rule: the loss of each ligand, the scissions of small fragments, chosen transfers of H and of ligands, and the ways to volatile products. A step outside that list may be faster. A metal complex or silane that any of our cycles doses is taken only in the pose in which it lands, even where a step makes it on the face. Some have a form that is lower by 0.2 to about 2 eV, so such a step can be far too slow. A larger ligand breaks down only by the one or two routes that a rough search with the learned potential PET-MAD found easiest, and takes H in one order. That choice matters: for one Ru precursor, adding other cycles' carbon fragments cut the growth 7 to 600 times, and the precursor's own deposition thousands of times.", "rates": "Harmonic transition-state theory, on the adsorbates' own modes less a saddle's lowest, with those under 50 cm⁻¹ raised to that, and ideal gases with their full entropy. There's no tunnelling, and equivalent paths count once. Diffusion and a molecule's landing in its adsorbed state are assumed to have no barrier. An atom joins or leaves a solid, with no barrier, as a bare adatom. On a flat face a lone one usually lies well above the solid, so the last ligand may leave more easily at a real step or island. A metal atom can also do so with one of the face's O, as at a kink, and in a further run with one halogen. Either can give etching, which may or may not be real. Where DFT's layers of a compound film's own elements, or of Al or Zn, gather into islands, atoms also pass straight between those and the solids, which can speed etching as well as growth, though a step's values are a lone adatom's. Other atoms first have to leave theirs.", "simulation": "Our own mean-field rate equations, with 15 sites a nm² and nothing fitted to measurements, ran from the clean face for up to 100 cycles. Residues can go on building up for thousands, so even a growth that isn't marked as still changing may later fall, or stop. By-products never return, one with a metal, Si or B but no C or H leaves no faster than its vapour pressure in that functional allows (where it isn't also a reactant, and the calculated solids and 100 Pa of O2 can make it up; RPBE's is often many powers of ten above the others', and can give false etching), and the face keeps its structure. In a cycle, residues stay on top and block the face, and a solid that their chemical potentials favour is only noted. The precursor was also run by itself, on the steps that all its cycles on this face share, and once more with its metal's carbides, nitrides, oxides and phosphides free to grow and one atomic layer of the film within reach. Any carbon of its own can also become graphite, with no barrier, in a third such run, and in no other. In those three its own O, and its N except on a nitride, are crowded as its other fragments are. No other solid has a surface of its own, so the model can miss the growth of an oxide that ends a real window. The cycles ended sooner only where they repeated exactly, or were very slow to integrate. Any others are marked as still changing if their deposit varied by over 5% plus 0.005 atoms a nm² in the last 30, unless they swing. A swing's mean can depend on the time steps. The metal and each calculated compound of the film's two elements can grow, with no barrier to nucleation or to mixing, though a bare metal atom reaches a compound only through its pure solid, and one atomic layer of the earlier film can react in each cycle, or in the whole of a reactant's run by itself. Many windows rest on that depth. Si or B that nothing takes up stays adsorbed, so its dose limits itself by assumption. Bare foreign adatoms that are under 1e-20 a site name no solid, unless the face also holds islands of them, or bare carbon chains.", "crowding": "A fragment's binding weakens as in DFT's layers of it, or of one with the same two or more atoms other than H, and steeply beyond the densest, which a small cell can make too sharp for a large ligand. Any other, and NH3, is raised by the layer's spreading pressure times its van der Waals footprint, and if it's volatile by at most its binding. Any attraction in DFT's layers is left out, unless single atoms gather into islands. A gas with a calculated vapour pressure counts as volatile above 1e-4 Pa, a sharp switch that can itself start or stop the growth. Only this cycle's own layers lend their curves, so another cycle on this face may crowd the same fragment differently. A molecule that may lie on top of the layer takes almost no room, so one that evaporates slowly can pile up past a layer. A metal complex's saddle is raised as its reactants are, and any other by the mean of its two sides. There are no hydrogen bonds between unlike species, so NH3 and H2O are hindered too much. In 5678 of our rev-vdW-DF2 calculations of a fragment or a saddle in a layer of another, made after this rule was chosen, the mean rise was 0.52 eV, and 0.80 eV by this rule, whose mean error was 0.50 eV (77% of the rises' mean size). 40% of those layers were of O, CO, Cl or F, and 75% on pure metals. A full layer can jam, since a step's products need their whole size in it, which can give a false lack of growth. Growth can be very sensitive to those sizes: making one residue 7% smaller cut one cycle's a hundredfold, and giving fragments that differ only in H their own sizes, in place of one, moved some onsets by over 200 K, in several functionals alike. The model also assumes that H crowds only H, that bare metal atoms crowd only each other, that a co-reactant's own O, N, halogen, Si, B, Al or Zn species crowd only each other (but for O beside a halide or oxide precursor), and that all the rest crowd each other. In DFT's layers those groups do crowd each other. The assumption stands in for a real layer's defects and for reactions on top of it, so the groups' amounts can add up to more than a real face holds. One further run has a single group. Where a layer was calculated in two cells, and its lone fragment binds more strongly in the wider one than in the narrower, that gain is left out, as is any smaller repulsion."}, "checks_against_measurements": ["This model missed our pass mark against published processes (70% of each outcome right, and temperatures within 50 K, better than guessing their median and 75% in order). So did an earlier version, whose cases guided its changes. It ran at its own doses, on flat faces, and is fitted to no case, but wasn't built blind to any. Growth counted, self-limited or not, at any temperature that the paper tried, unless one foreign solid stayed favoured. The figures are rev-vdW-DF2's. Its new cases are too few for a pass. Of 6 processes that grew the metal, it grew it in 3, but all of those are just old cases with one more dose. In 6 that grew an oxide or a nitride, it grew no metal, but nothing else either. For 7 precursors, its temperatures of decomposition were a mean 219 K from the published ones (42% of the absolute temperature; +162 K with its sign), or 120 K (23%; +40 K) if their carbon can become graphite, against 85 K for guessing their median. Many of the published ones are only upper bounds, and one is disputed. On the old cases, which are no test of the changes, it grew the metal in 19 of the 24 that did (RPBE in 4, and rev-vdW-DF2 in 2 if every adsorbate crowds every other), and wrongly in 3 of the 11 that didn't. It was off by 78 K (16%; +58 K) in 18 lowest reported temperatures of growth, against 47 K for guessing, and by 267 K (50%; +255 K) in 8 of decomposition, or 126 K (24%; +37 K) with graphite, against 86 K. Temperatures outside 50 to 650 °C count as those ends, and without graphite 9 of the 15 precursors didn't decompose below 650 °C. Most of the processes that grew the metal burn the ligands of Ru, Rh or Ir, and none confirms the model's growth from a chloride, or of a silicide or an aluminide.", "Against the tabulated enthalpies of 26 whole reactions of 12 precursors (halides, carbonyls and RuO₄), for each molecule of precursor, the mean absolute error was 1.57 eV (47% of the mean size) in rev-vdW-DF2, 1.59 (47%) in r²SCAN+rVV10, 1.94 (57%) in optB88-vdW and 1.76 (52%) in RPBE. Every one was too far uphill in every method, so the methods' spread doesn't show this error. VASP repeated three of them in all but RPBE, and was a further 0.05 to 0.36 eV uphill (2% to 13% of the error). In rev-vdW-DF2, 93 differences between them of over 0.3 eV (5.1 on average) were 15% off, and 95% had the right sign. So rev-vdW-DF2 missed our pass mark (0.5 eV and 15%). For 3 that burn two precursors' ligands, the mean absolute error was 5.53 eV (8.9% of the mean size) in rev-vdW-DF2, 4.46 (7.1%) in r²SCAN+rVV10, 5.67 (9.1%) in optB88-vdW and 4.88 (7.8%) in RPBE. So rev-vdW-DF2 missed our pass mark (the same).", "Against 15 barriers of small molecules on Ru, Rh, Ir and NiAl, derived from measurements (three are those of functionals that match molecular beams, one of them RPBE), the mean absolute error was 0.41 eV (46% of the mean size) in rev-vdW-DF2, 0.50 (55%) in r²SCAN+rVV10, 0.35 (39%) in optB88-vdW and 0.16 (18%) in RPBE. On average rev-vdW-DF2 put the 7 from the gas 0.56 eV (77%) too low, the 5 splittings on the surface 0.29 eV (31%) too low and the 3 recombinations 0.28 eV (22%) too high. In rev-vdW-DF2, 29 differences between them of over 0.2 eV (0.87 on average) were 58% off, and 86% had the right sign. So rev-vdW-DF2 missed our pass mark (0.2 eV and 25%, with differences under 50% off and 85% right in sign). RPBE met it. Trends between faces are barely tested. No measured case had a halogen, a precursor or a large ligand, or was on Mo or a silicide.", "Against 9 binding energies of H, O and small molecules on Ru, Rh and Ir, derived from measurements, the mean absolute error was 0.33 eV (29% of the mean size) in rev-vdW-DF2, 0.49 (43%) in r²SCAN+rVV10, 0.33 (29%) in optB88-vdW and 0.29 (25%) in RPBE. In rev-vdW-DF2, all of them were too strong. RPBE's error is mostly that of NH₃ and two alkanes, which it binds too weakly or not at all. In rev-vdW-DF2, 7 differences between them of over 0.2 eV (0.61 on average) were 25% off, and 100% had the right sign. So rev-vdW-DF2 missed our pass mark (0.2 eV and 25%, with differences under 50% off and 85% right in sign). Trends between faces are barely tested. No measured case had a halogen, a precursor or a large ligand, or was on Mo or a compound."], "this_network": {"fragments": 65, "steps": {"with a saddle": 75, "with no saddle on their lowest proposed path": 3, "with an estimated top": 3, "dropped, since a fragment of theirs falls apart by itself": 1}, "layers": 13}, "how_steps_are_given": "Each functional's list is the reaction energy and the barrier (electronic, in eV), and log10 of the rate constant per second at 200, 300 and 400 °C. All are for the bare face, and count from reactants that lie apart, so crowding changes them. A rate is the constant times each reactant's coverage, and a landing's is for one site at its dose's pressure. The bonds and the prefactor are rev-vdW-DF2's, and the prefactor goes with the electronic barrier at 300 °C. The lists of fastest steps rank only scissions, chosen transfers and desorption, and not additions or most other reverse steps, which may be faster.", "cycle": {"simulation": "rev-vdW-DF2's at 400 °C", "outcome": "self-limited growth", "its last cycle's balance for each Mo atom, to two figures, without traces but with side reactions, which an endless supply of gas can make huge": "Mo(C6H6)2(g) + 4 SiH3Cl(g) → MoSi2(s) + 2 C6H6(g) + 2 SiCl2(g) + 5.9 H2(g)", "route": "One closed route along that cycle's net flows, for one unit of MoSi2. Others run beside it, so its net reaction needn't be the balance.", "net": {"reaction": "Mo(C6H6)2(g) + 4 SiH3Cl(g) → MoSi2(s) + 2 C6H6(g) + 2 SiCl2(g) + 6 H2(g)", "electronic energy, and free energy at 200, 300 and 400 °C with each gas at 1 bar, in eV": {"rev-vdW-DF2": [-0.66, -3.82, -4.42, -5.02], "r²SCAN+rVV10": [0.04, -3.12, -3.72, -4.33], "optB88-vdW": [-0.31, -3.47, -4.07, -4.67], "RPBE": [-0.66, -3.82, -4.42, -5.03]}, "by_other_methods": {"about": "Enthalpy at 298 K, partly from measurement. The gases and the solid's free atoms are in each method, in Gaussians, with rev-vdW-DF2's vibrations. The atoms condense by their elements' measured enthalpies of sublimation (CRC Handbook, 2000), and a compound forms from its elements in rev-vdW-DF2. It has no spin–orbit coupling, whose lowering of a heavy atom would put deposition further downhill. No rate or simulation uses it. Against the tabulated enthalpies of 12 reductions of gaseous halides and oxides by H₂, the mean absolute error was 0.46 eV (20% of the mean size) in ωB97M-V, 0.55 (23%) in ωB97M(2) and 0.35 (15%) in CCSD(T). So ωB97M-V missed our pass mark (0.5 eV and 15%). On the 26 reactions by which the slabs' methods were checked, the mean absolute error was 0.72 eV (21% of the mean size) in ωB97M-V, 0.85 (25%) in ωB97M(2) and 0.32 (9.4%) in CCSD(T). On the 3 that burn ligands, the mean absolute error was 1.68 eV (2.7% of the mean size) in ωB97M-V, 1.68 (2.7%) in ωB97M(2) and 0.32 (2.1%) in CCSD(T) (on the 1 that gave a value). No scored case had Rh or Ir.", "enthalpy_at_25_°C_eV": {"ωB97M-V": -1.12, "ωB97M(2)": -0.16}}}, "doses": [{"dose": "Mo(C6H6)2", "sum": "Mo(C6H6)2(g) + 2 Si* → MoSi2(s) + 2 C6H6(g)", "steps": [{"step": "Mo(C6H6)2(g) → Mo(C6H6)2*", "rev-vdW-DF2": [-1.04, 0.0, 3.7, 3.7, 3.6], "r²SCAN+rVV10": [-1.11, 0.0, 3.7, 3.7, 3.6], "optB88-vdW": [-1.15, 0.0, 3.7, 3.7, 3.6], "RPBE": [0.18, 0.18, -3.2, -2.6, -2.1]}, {"step": "Mo(C6H6)2* → Mo(cyclo[CCHCHCHCHCH])(C6H6)* + H*", "note": "Its lowest proposed path had no saddle. Any further barrier is the height of a pose on that path over the lowest one.", "rev-vdW-DF2": [-1.95, 0.56, 7.8, 8.7, 9.3], "r²SCAN+rVV10": [-2.23, 0.47, 8.8, 9.5, 10.0], "optB88-vdW": [-2.04, 0.62, 7.2, 8.2, 8.8], "RPBE": [-1.79, 0.61, 7.3, 8.3, 8.9], "log10_prefactor": 13.6}, {"step": "Mo(cyclo[CCHCHCHCHCH])(C6H6)* → Mo(C6H6)* + cyclo[CCHCHCHCHCH]*", "note": "Its top isn't a converged saddle, but is held where a learned potential's was.", "rev-vdW-DF2": [-1.55, 5.4, 6.7, 7.6], "r²SCAN+rVV10": [-1.63, 0.77, 4.5, 5.9, 6.9], "optB88-vdW": [-1.39, 0.67, 5.6, 6.9, 7.7], "RPBE": [-1.75, 0.64, 5.9, 7.1, 7.9], "log10_prefactor": 12.7}, {"step": "Mo(C6H6)* → Mo(cyclo[CCHCHCHCHCH])* + H*", "rev-vdW-DF2": [-0.16, 1.92, -5.6, -2.3, 0.0], "r²SCAN+rVV10": [-0.24, 2.02, -6.7, -3.2, -0.8], "optB88-vdW": [-0.17, 1.93, -5.7, -2.4, -0.1], "RPBE": [-0.12, 1.96, -6.0, -2.7, -0.3], "bonds_at_the_saddle": "C–H 1.84 Å", "log10_prefactor": 14.6}, {"step": "Mo(cyclo[CCHCHCHCHCH])* → Mo* + cyclo[CCHCHCHCHCH]*", "note": "Its top is the highest of several saddles.", "rev-vdW-DF2": [1.58, 1.76, -4.9, -1.6, 0.7], "r²SCAN+rVV10": [1.67, 1.9, -6.3, -2.8, -0.4], "optB88-vdW": [1.35, 1.62, -3.4, -0.4, 1.7], "RPBE": [0.93, 1.71, -4.3, -1.2, 1.1], "bonds_at_the_saddle": "Mo–C 2.37 Å", "log10_prefactor": 13.9}, {"step": "cyclo[CCHCHCHCHCH]* + H* → C6H6*", "times": "2", "rev-vdW-DF2": [0.31, 1.61, -3.4, -0.5, 1.5], "r²SCAN+rVV10": [0.42, 1.77, -5.1, -1.9, 0.3], "optB88-vdW": [0.4, 1.7, -4.4, -1.4, 0.8], "RPBE": [0.83, 1.71, -4.5, -1.4, 0.7], "bonds_at_the_saddle": "C–H 1.39 Å", "log10_prefactor": 13.6}, {"step": "C6H6* → C6H6(g)", "times": "2", "rev-vdW-DF2": [0.87, 0.87, 8.4, 9.9, 10.9], "r²SCAN+rVV10": [0.94, 0.94, 7.6, 9.2, 10.3], "optB88-vdW": [0.87, 0.87, 8.3, 9.8, 10.9], "RPBE": [-0.23, 0.0, 13.0, 13.1, 13.1], "log10_prefactor": 17.5}, {"step": "Mo* → Mo(s)", "reaction_energy_eV": {"rev-vdW-DF2": -0.7, "r²SCAN+rVV10": -0.64, "optB88-vdW": -0.71, "RPBE": -0.48}}, {"step": "1/2 Mo(s) + Si* → 1/2 MoSi2(s)", "times": "2", "reaction_energy_eV": {"rev-vdW-DF2": -0.72, "r²SCAN+rVV10": -0.85, "optB88-vdW": -0.66, "RPBE": -0.72}}]}, {"dose": "SiH3Cl", "sum": "4 SiH3Cl(g) → 2 SiCl2(g) + 6 H2(g) + 2 Si*", "steps": [{"step": "SiH3Cl(g) → SiH3Cl*", "times": "4", "rev-vdW-DF2": [-0.34, 0.0, 5.0, 5.0, 4.9], "r²SCAN+rVV10": [-0.35, 0.0, 5.0, 5.0, 4.9], "optB88-vdW": [-0.4, 0.0, 5.0, 5.0, 4.9], "RPBE": [0.14, 0.14, 1.0, 1.5, 1.9]}, {"step": "SiH3Cl* → SiH2Cl* + H*", "times": "4", "rev-vdW-DF2": [-1.08, 0.33, 8.6, 9.1, 9.4], "r²SCAN+rVV10": [-1.24, 0.36, 8.3, 8.8, 9.2], "optB88-vdW": [-1.08, 0.41, 7.7, 8.3, 8.8], "RPBE": [-1.09, 0.34, 8.5, 8.9, 9.3], "bonds_at_the_saddle": "Si–H 1.61 Å", "log10_prefactor": 12.0}, {"step": "SiH2Cl* → SiHCl* + H*", "times": "4", "note": "Its lowest proposed path had no saddle. Any further barrier is the height of a pose on that path over the lowest one.", "rev-vdW-DF2": [-0.34, 0.4, 7.8, 8.5, 9.0], "r²SCAN+rVV10": [-0.44, 0.35, 8.2, 8.9, 9.3], "optB88-vdW": [-0.26, 0.5, 6.6, 7.5, 8.2], "RPBE": [-0.21, 0.6, 5.6, 6.7, 7.5], "log10_prefactor": 12.0}, {"step": "SiHCl* → SiCl* + H*", "times": "4", "rev-vdW-DF2": [-0.14, 0.6, 6.9, 7.9, 8.7], "r²SCAN+rVV10": [-0.18, 5.9, 7.1, 8.0], "optB88-vdW": [-0.06, 0.65, 6.3, 7.5, 8.3], "RPBE": [-0.19, 0.63, 6.5, 7.6, 8.4], "bonds_at_the_saddle": "Si–H 1.98 Å", "log10_prefactor": 13.2}, {"step": "SiCl* → Cl* + Si*", "times": "2", "rev-vdW-DF2": [-0.59, 0.3, 9.5, 10.1, 10.4], "r²SCAN+rVV10": [-0.56, 0.52, 7.2, 8.1, 8.8], "optB88-vdW": [-0.61, 0.23, 10.3, 10.7, 11.0], "RPBE": [-0.62, 0.35, 9.0, 9.6, 10.1], "bonds_at_the_saddle": "Si–Cl 2.22 Å", "log10_prefactor": 12.7}, {"step": "SiCl* + Cl* → SiCl2*", "times": "2", "rev-vdW-DF2": [0.26, 0.56, 6.3, 7.3, 8.1], "r²SCAN+rVV10": [0.31, 0.68, 5.0, 6.3, 7.1], "optB88-vdW": [0.18, 0.5, 6.9, 7.8, 8.5], "RPBE": [0.37, 4.9, 6.2, 7.1], "bonds_at_the_saddle": "Cl–Si 2.32 Å", "log10_prefactor": 12.2}, {"step": "SiCl2* → SiCl2(g)", "times": "2", "rev-vdW-DF2": [2.14, 2.14, -4.7, -1.0, 1.7], "r²SCAN+rVV10": [2.51, 2.51, -8.7, -4.2, -1.1], "optB88-vdW": [-4.4, -0.7, 1.8], "RPBE": [1.42, 1.42, 3.0, 5.4, 7.0], "log10_prefactor": 17.9}, {"step": "2 H* → H2*", "times": "6", "rev-vdW-DF2": [0.98, 1.68, -3.9, -0.9, 1.2], "r²SCAN+rVV10": [1.19, 1.86, -5.8, -2.5, -0.1], "optB88-vdW": [1.0, 1.76, -4.7, -1.6, 0.6], "RPBE": [0.97, 1.75, -4.6, -1.5, 0.7], "bonds_at_the_saddle": "H–H 0.95 Å", "log10_prefactor": 13.8}, {"step": "H2* → H2(g)", "times": "6", "rev-vdW-DF2": [0.06, 0.06, 11.5, 11.4, 11.4], "r²SCAN+rVV10": [0.06, 0.06, 11.5, 11.5, 11.4], "optB88-vdW": [0.08, 0.08, 11.3, 11.3, 11.2], "RPBE": [-0.02, 0.0, 12.3, 12.1, 12.0], "log10_prefactor": 12.0}]}]}, "competing_reactions": {"fastest_steps_of_each_reactant_and_ligand": {"Mo(C6H6)2*": [{"step": "Mo(C6H6)2* → Mo(cyclo[CCHCHCHCHCH])(C6H6)* + H*", "values": "as above"}, {"step": "Mo(C6H6)2* → Mo(C6H6)2(g)", "rev-vdW-DF2": [1.04, 1.04, 6.9, 8.6, 9.8], "r²SCAN+rVV10": [1.11, 1.11, 6.2, 8.0, 9.2], "optB88-vdW": [1.15, 1.15, 5.8, 7.7, 8.9], "RPBE": [-0.18, 0.0, 13.0, 13.1, 13.1], "log10_prefactor": 17.8}, {"step": "Mo(C6H6)2* → Mo(C6H6)* + C6H6*", "note": "Its top isn't a converged saddle, but is held where a learned potential's was.", "rev-vdW-DF2": [-3.19, -8.3, -4.6, -1.9], "r²SCAN+rVV10": [-3.44, 2.14, -8.7, -4.9, -2.2], "optB88-vdW": [-3.04, 2.06, -7.8, -4.2, -1.6], "RPBE": [-2.7, 2.03, -7.5, -3.9, -1.4], "log10_prefactor": 14.0}], "SiH3Cl*": [{"step": "SiH3Cl* → SiH3Cl(g)", "rev-vdW-DF2": [0.34, 0.34, 11.9, 12.3, 12.6], "r²SCAN+rVV10": [0.35, 0.35, 11.8, 12.2, 12.5], "optB88-vdW": [0.4, 0.4, 11.3, 11.8, 12.1], "RPBE": [-0.14, 0.0, 13.0, 13.1, 13.1], "log10_prefactor": 15.3}, {"step": "SiH3Cl* → SiH2Cl* + H*", "values": "as above"}, {"step": "SiH3Cl* → SiH3* + Cl*", "rev-vdW-DF2": [-1.19, 0.34, 7.9, 8.5, 8.9], "r²SCAN+rVV10": [-1.32, 0.41, 7.2, 7.9, 8.4], "optB88-vdW": [-1.19, 0.41, 7.2, 7.9, 8.4], "RPBE": [-1.22, 0.52, 6.0, 6.9, 7.6], "bonds_at_the_saddle": "Si–Cl 2.28 Å", "log10_prefactor": 11.5}], "C6H6*": [{"step": "C6H6* → C6H6(g)", "values": "as above"}, {"step": "C6H6* → cyclo[CCHCHCHCHCH]* + H*", "rev-vdW-DF2": [-0.31, 1.3, 2.0, 4.3, 5.8], "r²SCAN+rVV10": [-0.42, 1.35, 1.5, 3.8, 5.4], "optB88-vdW": [-0.4, 1.31, 1.9, 4.1, 5.7], "RPBE": [-0.83, 0.88, 6.5, 7.9, 8.9], "bonds_at_the_saddle": "C–H 1.39 Å", "log10_prefactor": 15.7}]}, "the_precursor_alone": {"about": "One dose and purge of the precursor on the clean face at 400 °C, in rev-vdW-DF2's simulation.", "gases_given_off_less_taken_up_per_nm2": {"Mo(C6H6)2(g)": -2.3, "C6H6(g)": 2.2, "H2(g)": 1.2}, "left_on_each_nm2": {"Mo(cyclo[CCHCHCHCHCH])*": 2.4, "H*": 0.083, "cyclo[CCHCHCHCHCH]*": 0.078}, "one_of_its_routes": "Mo(C6H6)2(g) → Mo(cyclo[CCHCHCHCHCH])* + C6H6(g) + 1/2 H2(g)", "steps": [{"step": "Mo(C6H6)2(g) → Mo(C6H6)2*", "values": "as above"}, {"step": "Mo(C6H6)2* → Mo(cyclo[CCHCHCHCHCH])(C6H6)* + H*", "values": "as above"}, {"step": "Mo(cyclo[CCHCHCHCHCH])(C6H6)* → Mo(C6H6)* + cyclo[CCHCHCHCHCH]*", "values": "as above"}, {"step": "Mo(C6H6)* → Mo(cyclo[CCHCHCHCHCH])* + H*", "values": "as above"}, {"step": "cyclo[CCHCHCHCHCH]* + H* → C6H6*", "values": "as above"}, {"step": "C6H6* → C6H6(g)", "values": "as above"}, {"step": "2 H* → H2*", "times": "1/2", "values": "as above"}, {"step": "H2* → H2(g)", "times": "1/2", "values": "as above"}]}, "by_thermodynamics": {"about": "Each reactant's most favourable overall reaction by itself or with the film, whatever its rate, among the calculated solids and this network's gases, by rev-vdW-DF2's free energy at 300 °C.", "Mo(C6H6)2": {"reaction": "8/3 MoSi2(s) + Mo(C6H6)2(g) → 11/3 MoC(s) + 16/3 SiC(s) + 3 CH4(g)", "electronic energy, and free energy at 200, 300 and 400 °C with each gas at 1 bar, in eV": {"rev-vdW-DF2": [-5.93, -7.23, -7.42, -7.61], "r²SCAN+rVV10": [-6.38, -7.68, -7.87, -8.06], "optB88-vdW": [-6.71, -8.01, -8.2, -8.39], "RPBE": [-3.21, -4.51, -4.71, -4.9]}, "agreement": "The functionals agree on the sign at 300 °C, where they differ by up to 3.49 eV, or 50% of its mean size."}, "SiH3Cl": {"reaction": "SiH3Cl(g) → 3/4 Si(s) + 1/4 SiCl4(g) + 3/2 H2(g)", "electronic energy, and free energy at 200, 300 and 400 °C with each gas at 1 bar, in eV": {"rev-vdW-DF2": [-0.21, -0.53, -0.59, -0.65], "r²SCAN+rVV10": [-0.18, -0.5, -0.56, -0.62], "optB88-vdW": [-0.17, -0.5, -0.56, -0.62], "RPBE": [-0.01, -0.33, -0.39, -0.45]}, "agreement": "The functionals agree on the sign at 300 °C, where they differ by up to 0.20 eV, or 38% of its mean size."}}, "decomposition_in_the_gas": {"method": "Single points in Gaussian bases in our DFT code, on PBE0-D3(BJ) structures, for the single steps that a search with the learned potential OrbMol-v2 found likeliest. Saddles have transition-state theory's rates, and bonds that break without one a ceiling, from rejoining at every collision. The rates are for 10 Pa of the vapour in 100 Pa of N2, and are forward ones alone, so less is lost where the products rejoin. Surfaces, chains and routes of several steps aren't counted, and can be far faster. Against 5 measured rates of silanes' and aluminium alkyls' eliminations at high pressure, the rates were off by a mean factor of 18.1 in ωB97M-V, 19.8 in PBE0-D3(BJ) and 86.0 in r²SCAN-D4. As free-energy barriers, in ωB97M-V, 8 differences between them of over 0.2 eV (0.68 on average) were 29% off, and 100% had the right sign. So ωB97M-V missed our pass mark (tenfold, with differences under 50% off and 85% right in sign). No transition metal's rate was checked, nor the slowing at low pressure. These rates aren't in the simulation.", "Mo(C6H6)2": {"fastest_at_400_°C": "Mo(C6H6)2 → Mo(C6H6) + C6H6", "doubts": ["Some of these results are doubtful; see the notes after them."], "log10 of a ceiling on the calculated channels' forward rate per second at 200, 300 and 400 °C": {"ωB97M-V": [-17.1, -10.8, -6.5], "PBE0-D3(BJ)": [-18.5, -12.0, -7.5], "r²SCAN-D4": [-19.0, -12.4, -7.8], "ωB97M(2)": [-22.4, -15.2, -10.2], "CCSD(T)": [-21.3, -14.3, -9.4]}, "notes_on_the_results": {"doubts": ["ωB97M-V's energy of Mo(C6H6)2 → Mo(C6H6) + C6H6 is 38 kJ/mol below CCSD(T)'s 370 (both electronic), so the main value is unsure."]}}, "SiH3Cl": {"fastest_at_400_°C": "SiH3Cl → SiHCl + H2", "log10 of the calculated channels' forward rate per second at 200, 300 and 400 °C": {"ωB97M-V": [-16.1, -11.2, -7.7], "PBE0-D3(BJ)": [-14.9, -10.2, -6.9], "r²SCAN-D4": [-14.4, -9.8, -6.6], "ωB97M(2)": [-17.2, -12.1, -8.5], "CCSD(T)": [-16.5, -11.5, -8.0]}}}}, "simulated_growth": {"about": "Simulated every 25 °C. Growth is the metal's atoms a nm² in the last cycle, and counts from 0.15. It's unlimited, as in chemical vapour deposition, if it's over 30 or if a dose of the precursor by itself still deposits over a quarter as much after 200 to 1,900 s of it, on the shared steps, which lack any traps or routes that this cycle's add. That deposit may then still be changing, by tenfold or more. What one reactant deposits otherwise is named at about that share, and etching is a net loss of the metal. Such rates assume an endless supply of gas. Self-limited growth needn't be saturated, since the cycle may clear the residues that stop a reactant by itself. A window is where growth is self-limited, the metal's share of the deposit is within 9 at.% of the film's, the precursor doesn't go on depositing with its residues, and no foreign solid is named. One is named only if it's favoured at the end of every dose (in unlimited growth, of the precursor's), among the elements and the incomplete set of compounds, nearly all binary, that were calculated. The face also has to hold over one atom a nm² of each of its foreign elements, even if only in whole ligands, so a solid may be favoured within a window too. Of several, the one that gains most for each of its atoms is named, though another may be more stable. All four functionals put every checked deposition from a halide, a carbonyl or RuO4 too far uphill, by about half of its enthalpy's mean size, so a lack of growth, or etching, may be false even where they agree.", "doubt": "Any metal from the precursor by itself grows at this compound face's rates, though it would soon cover the face, so such growth may be false. The precursor's carbon has no sink in the model's main runs, so any that stays shuts the face, and limits the growth by assumption. A lack of deposition by the precursor alone, or a window's upper end, is therefore no sign that it's stable. In the other limit, if its carbon can also become graphite with no barrier, which may be too easy, the precursor alone still stops up to 650 °C in rev-vdW-DF2. Other residues, or fragments that don't reach bare C, can still shut the face, so that is no sign of stability either. Near or below the simulated amounts of Si*, DFT's layers rebuild the face or react, so their saturation is unsure, and a real face may go on reacting. Whether rev-vdW-DF2 has a window rests on which adsorbates are assumed to crowd each other.", "rev-vdW-DF2": {"outcomes": {"50 to 200 °C": "no growth of MoSi2", "225 to 275 °C": "no growth of MoSi2, with solid SiC favoured", "300 to 350 °C": "self-limited growth, with solid SiC favoured", "375 to 425 °C": "self-limited growth", "450 to 475 °C": "self-limited growth, with solid SiC favoured", "500 °C": "self-limited growth, with solid C favoured", "525 to 650 °C": "self-limited growth"}, "°C": [100, 150, 200, 250, 300, 350, 400], "Mo in a cycle": [0, 0, 0, 0.0071, 0.2, 1.4, 2.8], "Si in a cycle": [0, 0, 0, 0.014, 0.41, 2.9, 5.6], "Mo from the precursor alone, with no sink for its carbon": [0, 0, 0, 0, 0, 0, 0], "Mo from the precursor alone, if its residues can form solids, and its carbon graphite, with no barrier": [0, 0, 0, 0, 0, 0, 0], "C left in broken ligands by its first dose": [7.8, 7.8, 7.8, 7.7, 7.0, 8.1, 14], "at_275_°C_where_the_cycles_give_no_growth": {"left_on_each_nm2": {"Si*": 17, "Mo(C6H6)*": 2.0, "H*": 1.3, "Mo(cyclo[CCHCHCHCHCH])*": 0.44}, "most_limiting_step": "Mo(C6H6)* → Mo(cyclo[CCHCHCHCHCH])* + H*, in the dose and purge of SiH3Cl. Its barrier on the bare face is 1.92 eV. Made ten times faster both ways, it raises the growth a few cycles later from 0.044 to 0.15, the most of 14 tried that pile up no residue. Over the last 20 of 200 more cycles the mean growth is 0.14 with that haste, and 0.044 without."}}, "r²SCAN+rVV10": {"outcomes": {"50 to 250 °C": "no growth of MoSi2", "275 to 325 °C": "no growth of MoSi2, with solid SiC favoured", "350 to 400 °C": "self-limited growth, with solid SiC favoured", "425 to 450 °C": "self-limited growth", "475 to 550 °C": "self-limited growth, with solid SiC favoured", "575 to 650 °C": "self-limited growth"}, "°C": [100, 150, 200, 250, 300, 350, 400], "Mo in a cycle": [0, 0, 0, 0, 0.022, 0.36, 1.6], "Si in a cycle": [0, 0, 0, 0, 0.043, 0.73, 3.2], "Mo from the precursor alone, with no sink for its carbon": [0, 0, 0, 0, 0, 0.0071, 0], "Mo from the precursor alone, if its residues can form solids, and its carbon graphite, with no barrier": [0, 0, 0, 0, 0, 0.0071, 0], "C left in broken ligands by its first dose": [7.8, 7.8, 7.8, 7.8, 7.8, 7.5, 11], "at_325_°C_where_the_cycles_give_no_growth": {"left_on_each_nm2": {"Si*": 17, "Mo(C6H6)*": 1.5, "H*": 1.5, "Mo(cyclo[CCHCHCHCHCH])*": 0.66}, "most_limiting_step": "Mo(C6H6)* → Mo(cyclo[CCHCHCHCHCH])* + H*, in the dose and purge of SiH3Cl. Its barrier on the bare face is 2.02 eV. Made ten times faster both ways, it raises the growth a few cycles later from 0.099 to 0.23, the most of 13 tried that pile up no residue. Over the last 20 of 200 more cycles the mean growth is 0.23 with that haste, and 0.099 without."}}, "optB88-vdW": {"outcomes": {"50 to 200 °C": "no growth of MoSi2", "225 to 275 °C": "no growth of MoSi2, with solid SiC favoured", "300 to 350 °C": "self-limited growth, with solid SiC favoured", "375 to 650 °C": "self-limited growth"}, "°C": [100, 150, 200, 250, 300, 350, 400], "Mo in a cycle": [0, 0, 0, 0.0084, 0.22, 1.4, 2.6], "Si in a cycle": [0, 0, 0, 0.017, 0.44, 2.8, 5.2], "Mo from the precursor alone, with no sink for its carbon": [0, 0, 0, 0, 0, 0, 0], "Mo from the precursor alone, if its residues can form solids, and its carbon graphite, with no barrier": [0, 0, 0, 0, 0, 0, 0], "C left in broken ligands by its first dose": [7.8, 7.8, 7.8, 7.8, 7.9, 9.3, 15], "at_275_°C_where_the_cycles_give_no_growth": {"left_on_each_nm2": {"Si*": 17, "H*": 2.0, "Mo(C6H6)*": 1.8, "cyclo[CCHCHCHCHCH]*": 0.76}, "most_limiting_step": "Mo(C6H6)* → Mo(cyclo[CCHCHCHCHCH])* + H*, in the dose and purge of SiH3Cl. Its barrier on the bare face is 1.93 eV. Made ten times faster both ways, it raises the growth a few cycles later from 0.046 to 0.16, the most of 13 tried that pile up no residue. Over the last 20 of 200 more cycles the mean growth is 0.14 with that haste, and 0.045 without."}}, "RPBE": {"outcomes": {"50 to 650 °C": "no growth of MoSi2"}, "°C": [100, 150, 200, 250, 300, 350, 400], "Mo in a cycle": [0, 0, 0, 0, 0, 0, 0], "Si in a cycle": [0, 0, 0, 0, 0, 0, 0], "Mo from the precursor alone, with no sink for its carbon": [0, 0, 0, 0, 0, 0, 0], "Mo from the precursor alone, if its residues can form solids, and its carbon graphite, with no barrier": [0, 0, 0, 0, 0, 0, 0], "C left in broken ligands by its first dose": [0, 0, 0, 0, 0, 0, 0], "at_400_°C_where_the_cycles_give_no_growth": {"left_on_each_nm2": {"Si*": 8.1, "H*": 0.071}, "most_limiting_step": "Mo(C6H6)2* → Mo(cyclo[CCHCHCHCHCH])(C6H6)* + H*, in the dose and purge of Mo(C6H6)2. Its barrier on the bare face is 0.61 eV. Made ten times faster both ways, it raises the growth a few cycles later from 1.3e-05 to 0.00013, the most of 17 tried that pile up no residue. Over the last 20 of 200 more cycles the mean growth is 0.00013 with that haste, and 1.3e-05 without."}}, "rev-vdW-DF2, if every adsorbate crowds every other": {"50 to 650 °C": "no growth of MoSi2"}, "rev-vdW-DF2, if a metal atom can join or leave the film with one halogen, as at a kink": {"50 to 200 °C": "no growth of MoSi2", "225 to 275 °C": "no growth of MoSi2, with solid SiC favoured", "300 to 350 °C": "self-limited growth, with solid SiC favoured", "375 to 425 °C": "self-limited growth", "450 to 475 °C": "self-limited growth, with solid SiC favoured", "500 °C": "self-limited growth, with solid C favoured", "525 to 650 °C": "self-limited growth"}}, "one_simulated_cycle": {"about": "Cycle 100 of rev-vdW-DF2's simulation at 400 °C, on each nm². Only the largest amounts are given.", "doses": [{"dose": "Mo(C6H6)2", "gases_given_off_less_taken_up": {"C6H6(g)": 4.1, "Mo(C6H6)2(g)": -2.8, "H2(g)": 0.79}, "left_after_its_purge": {"Si*": 11, "cyclo[CCHCHCHCHCH]*": 1.5}, "change_in_solids": {"MoSi2(s)": 2.8}}, {"dose": "SiH3Cl", "gases_given_off_less_taken_up": {"H2(g)": 16, "SiH3Cl(g)": -11, "SiCl2(g)": 5.5, "C6H6(g)": 1.5, "HCl(g)": 0.1}, "left_after_its_purge": {"Si*": 17, "H*": 0.068}, "change_in_solids": {}}]}, "simulated_window_up_to_400_°C": {"rev-vdW-DF2": "375 to 400 °C", "r²SCAN+rVV10": "none", "optB88-vdW": "375 to 400 °C", "RPBE": "none", "agreement": "The functionals disagree on whether there is one.", "rev-vdW-DF2, if every adsorbate crowds every other": "none", "rev-vdW-DF2, if a metal atom can join or leave the film with one halogen, as at a kink": "375 to 400 °C", "what the precursor's own deposition leaves of each window if its carbon can also become graphite with no barrier": {"rev-vdW-DF2": "375 to 400 °C", "optB88-vdW": "375 to 400 °C"}, "caveat": "Within rev-vdW-DF2's window, a long dose of the precursor by itself favours solid C. It might go on decomposing on that solid, which the model can't show, so a real window may end far lower.", "solids_within_a_cycle": "At 400 °C rev-vdW-DF2 favours solid SiC after Mo(C6H6)2, by 0.67 eV an atom. The model keeps such atoms on top, for another dose to remove, so a real film may be less pure, or that solid.", "self-limited growth, without the window's other conditions": {"rev-vdW-DF2": "300 to 400 °C", "r²SCAN+rVV10": "350 to 400 °C", "optB88-vdW": "300 to 400 °C", "RPBE": "none"}}}